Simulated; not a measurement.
{"material": "amorphous Sb₃₆Ge₁₄Te₅₀", "nominal_atomic_percent": {"Ge": 14.0, "Sb": 36.0, "Te": 50.0}, "how_its_cells_were_made": "A learned potential (a NEP) cooled 6 melts of about 100 atoms (starting temperature 1200 K) at 0.7 to 2.1 K/ps, under 0.3 GPa, and another, PET-MAD, annealed them. VASP, in r²SCAN+rVV10 without spin, then relaxed each glass's atoms and volume at 0 K. The melts were cooled under a load, which was chosen to bring six trial glasses near their measured densities. So fast a quench leaves more disorder than a real glass has, and the composition may really crystallise or unmix.", "cell": "Number 4 of 6. One cell's values scatter about the glass's.", "atoms_in_the_cell": {"Ge": 14, "Sb": 36, "Te": 50}, "structure": {"method": "A learned potential's quench, last relaxed in r²SCAN+rVV10 by our DFT code.", "cubic_cell_side_angstrom": 15.029, "positions_angstrom": {"Ge": [[1.82, 2.9, 7.5], [7.3, 1.18, 10.48], [10.78, 0.23, 9.37], [5.52, 2.34, 9.03], [9.17, 5.25, 1.96], [4.62, 13.55, 8.37], [12.87, 8.9, 5.5], [8.78, 1.52, 1.48], [5.76, 14.7, 0.06], [1.88, 10.36, 6.17], [7.91, 10.01, 8.37], [2.3, 13.5, 9.05], [4.58, 13.2, 4.3], [13.45, 7.57, 11.35]], "Sb": [[5.56, 5.94, 10.81], [6.54, 8.47, 11.89], [1.56, 0.64, 10.53], [9.47, 14.21, 12.92], [12.37, 5.03, 4.15], [8.71, 9.15, 2.3], [13.32, 3.75, 13.85], [5.32, 2.57, 4.3], [2.42, 7.71, 6.15], [13.67, 9.08, 2.92], [10.23, 3.19, 5.03], [3.97, 10.64, 0.62], [0.95, 6.87, 12.69], [13.24, 1.33, 2.66], [2.34, 8.65, 2.07], [4.38, 13.44, 13.07], [12.83, 12.54, 4.71], [14.19, 11.7, 10.59], [3.68, 1.31, 0.89], [13.58, 12.91, 7.83], [8.01, 4.91, 4.39], [3.3, 6.86, 14.46], [8.71, 5.44, 8.74], [8.79, 12.45, 4.85], [8.11, 12.75, 7.75], [7.69, 5.67, 14.81], [3.82, 9.03, 12.64], [9.7, 9.91, 14.66], [14.94, 14.16, 3.31], [13.94, 3.53, 10.1], [1.53, 4.02, 3.54], [13.29, 14.46, 14.04], [12.88, 8.51, 13.89], [9.31, 7.59, 5.15], [7.45, 12.96, 1.36], [14.5, 12.57, 0.94]], "Te": [[4.64, 0.78, 7.1], [14.28, 2.85, 4.95], [11.81, 12.38, 12.84], [0.02, 2.19, 0.7], [0.96, 10.69, 3.62], [6.42, 4.31, 7.49], [10.9, 7.27, 2.13], [0.44, 6.67, 4.41], [0.74, 3.75, 12.35], [8.09, 4.36, 11.23], [8.61, 0.93, 8.09], [4.26, 8.01, 4.03], [0.48, 13.64, 12.3], [4.65, 4.76, 13.2], [2.95, 0.98, 3.62], [6.89, 14.62, 4.04], [2.71, 7.48, 10.5], [5.06, 3.7, 1.72], [1.87, 11.09, 9.88], [9.61, 7.3, 13.52], [6.26, 13.61, 10.41], [7.45, 1.45, 14.07], [9.32, 8.9, 10.36], [5.71, 11.1, 2.81], [13.02, 0.7, 8.16], [7.09, 8.07, 6.73], [0.43, 9.69, 13.6], [11.95, 6.57, 6.54], [2.58, 13.13, 0.57], [5.21, 11.73, 6.56], [3.26, 3.54, 9.69], [0.14, 5.07, 8.12], [10.84, 3.75, 7.73], [3.67, 1.02, 12.38], [13.92, 6.19, 0.18], [12.07, 9.06, 9.63], [12.02, 5.32, 11.24], [7.44, 11.42, 13.85], [10.79, 14.43, 4.81], [6.49, 7.73, 1.22], [1.03, 13.83, 6.79], [12.01, 11.32, 2.15], [10.72, 3.38, 1.02], [14.56, 9.78, 7.31], [10.44, 12.68, 9.48], [10.91, 1.39, 11.73], [10.7, 10.26, 6.06], [10.39, 14.5, 0.6], [5.55, 9.8, 9.58], [3.39, 4.39, 5.67]]}}, "density": {"method": "The volume that VASP's r²SCAN+rVV10 gave after the learned potential's quench.", "known_error": "It was about 4% under the measured density in 32 chalcogenide glasses and films.", "g_per_cm3": 5.76}, "thermal_conductivity": {"method": "Calculated by the harmonic theory of Allen and Feldman, in r²SCAN+rVV10 without spin, by our plane-wave PAW DFT code. That relaxed the cell's atoms again at its volume, to 0.003 eV/Å, and found its force constants by perturbation theory, at 300 eV and Γ. They were interpolated to 4×4×4 wavevectors. The long-ranged forces of the Born charges are left out in this cell, where the filled and empty levels at that k-point, which may be a defect's, lie within 0.5 eV, and the levels there are smeared by 0.05 eV. A mode's diffusivity sums its couplings to the others by the heat flux, and we gave that sum's delta function a Gaussian's standard deviation of 0.28 meV, which is four spacings of the lower half of the modes. The modes have Bose–Einstein statistics, and the structure is frozen at every temperature. Anharmonicity, the long free paths of sound waves, any electrons' heat and a film's interfaces are left out.", "known_error": "It usually reads low, and it failed its check on changes. For about 35 chalcogenide glasses and films at room temperature, it gave a median of about 0.75 of the measured value, and 0.6 to 1.15 for eight in ten. Most bulk selenides read about 0.7, as did Ge₂Sb₂Te₅, the best-measured film, while one laboratory's films and two Te-rich glasses mostly read high. It followed the changes among bulk Ge–Ga–Se glasses, but among like tellurides it did worse than assuming none. Other temperatures are unchecked, and many such glasses soften or crystallise below 600 K.", "at_300_k_w_per_m_k": 0.151, "along_x_y_and_z_at_300_k_w_per_m_k": [0.172, 0.137, 0.145], "by_temperature_w_per_m_k": {"100 K": 0.143, "150 K": 0.148, "200 K": 0.15, "250 K": 0.151, "300 K": 0.151, "400 K": 0.152, "500 K": 0.152, "600 K": 0.152}}, "notes_on_the_results": {"remarks": ["4 of the 6 melts showed Bragg peaks at first, and ended amorphous only when cooled again, faster."]}, "run_times": ["r²SCAN+rVV10 relaxation, perturbation theory and Allen–Feldman sums in our DFT code (100 atoms): 2,799 s on 16 vCPUs (AMD EPYC)."]}